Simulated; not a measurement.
{"material": "amorphous Sc₀.₇Zn₀.₃O₁.₃₅ on monolayer WS₂", "family": "amorphous insulators on monolayer channels", "design": {"channel": "WS2", "host": "Sc", "guest": "Zn", "share": 0.3, "nitrogen": 0}, "what": "one periodic stack of amorphous Sc₀.₇Zn₀.₃O₁.₃₅ and monolayer WS₂, with two interfaces", "formula": "Sc38W12Zn16H8O77S24", "method": "A stack is periodic, with one perfect trigonal prismatic sheet of 12 formula units between the two faces of a film of the insulator. The film was melted and quenched alone by the learned potential PET-MAD, with every mass set to 25 u, and four hydrogens on each face, which extra anions balance (two H₂O in an oxide). Restraints kept it within 21 Å, the anions apart, and each hydrogen on an anion near its face. That potential, with D3's dispersion, laid the sheet on the film and set the stack's height. Then r²SCAN+rVV10 relaxed its atoms for up to about eight steps at Γ, and r²SCAN at one other k-point lined up the sheet and the film's middle by the potentials at their atoms. The insulator's edges are medians over 6 cells of the glass alone, which PET-MAD quenched and r²SCAN relaxed. They are from PBE0 with 1/ε∞ of exact exchange, in one snapshot of PET-MAD's zero-point and 300 K vibrations. The sheet is cut from the 2H crystal, as r²SCAN+rVV10 relaxes that. Its edges are the free sheet's in HSE06, each moved as spin–orbit coupling moves r²SCAN's. The code is our DFT code, but for the crystal, the spin–orbit shifts and the glass's ε∞, which are VASP's.", "check_against_measurements": {"summary": "This method failed its check, against 20 barriers for holes by photoemission on MoS₂ and WS₂ of one or more layers. A change of insulator was 1.31 eV off (root mean square), where 0.5 was allowed and predicting no change gives 1.28. The values were 1.0 eV off, and the worst, one each of TiO₂ and ZnO, 2.5 eV. Three changes of channel on silica were 0.95 eV off, against 0.57. Six conduction edges by internal photoemission were from 0.4 eV too low to 1.4 eV too high. These figures are from before hydrogen was tethered to the anions in the melt. The channel's gap, which the barrier for electrons subtracts, is unchecked, as are the density, the permittivity and the bonds.", "properties": {}}, "caveats": ["The barriers rest on the dipoles of the film's faces, which the potential and the assumed amount of hydrogen set, and the standard errors leave that out. The potential feels no long-range field, and nothing keeps a film unpolarised. So a stack's barriers are for the film's middle, between faces whose own can differ by 2 eV. An insulator that is grown on a sheet may meet it quite differently, and its screening of the sheet's gap isn't included.", "A stack has a gap if r²SCAN gives it over 0.3 eV at its one k-point. The others are averaged in, and the mean is unsound if they are the majority.", "By our own rule, a cell is partly crystallised if its cations' strongest Bragg peak is over half a perfect crystal's. Glassy ones have 0.15 to 0.4 of it, and some lie between.", "The hybrid's gaps of these glasses can miss those of real films by about 2 eV either way. Silica's is 9.9 eV against a measured 8.9 (Afanas'ev and Stesmans, 2000).", "The quick quench leaves defects in some films, such as molecules of water, or silicon with under four anions."], "this_stack": {"electron_barrier_ev": 1.475, "hole_barrier_ev": 1.658, "r2scan_gap_at_one_k_point_ev": 2.364}, "mean_of_all_stacks": {"electron_barrier_ev": 2.009, "hole_barrier_ev": 1.124, "percent_with_a_gap": 100.0}, "partly_crystallised": false, "strongest_bragg_peak_of_the_cations": 0.282, "closest_pair_across_without_hydrogen": {"atoms": "S–O", "angstrom": 2.78}, "hydrogens_on_no_anion": 0, "quench_ps": 15.0, "structure_from_learned_potential": {"lattice_angstrom": [[10.97, 0.0, 0.0], [-5.485, 9.5, 0.0], [0.0, 0.0, 24.129]], "sites_fractional": [["W", 0.1674, 0.6363, 0.0507], ["S", 0.8344, 0.3051, 0.9849], ["S", 0.8362, 0.3052, 0.1131], ["W", 0.335, 0.9725, 0.0517], ["S", 0.0019, 0.639, 0.9856], ["S", 0.0013, 0.637, 0.1149], ["W", 0.1685, 0.1388, 0.0509], ["S", 0.8346, 0.805, 0.9865], ["S", 0.8362, 0.8054, 0.1164], ["W", 0.3359, 0.4718, 0.0511], ["S", 0.0017, 0.1373, 0.9856], ["S", 0.0027, 0.1405, 0.1155], ["W", 0.5031, 0.805, 0.0514], ["S", 0.171, 0.4726, 0.9857], ["S", 0.1677, 0.4704, 0.115], ["W", 0.502, 0.3048, 0.0514], ["S", 0.1688, 0.9716, 0.9864], ["S", 0.1677, 0.972, 0.1157], ["W", 0.6687, 0.6383, 0.0516], ["S", 0.3359, 0.3052, 0.9862], ["S", 0.3349, 0.305, 0.116], ["W", 0.836, 0.9722, 0.0515], ["S", 0.503, 0.6392, 0.9867], ["S", 0.5016, 0.6386, 0.1165], ["W", 0.6673, 0.1375, 0.0504], ["S", 0.3343, 0.8055, 0.9878], ["S", 0.3345, 0.8028, 0.115], ["W", 0.8344, 0.4723, 0.05], ["S", 0.5007, 0.1374, 0.9864], ["S", 0.5024, 0.1384, 0.1161], ["W", 0.0014, 0.8051, 0.051], ["S", 0.6672, 0.4718, 0.9862], ["S", 0.6698, 0.4716, 0.116], ["W", 0.0036, 0.3052, 0.0495], ["S", 0.6696, 0.9718, 0.9871], ["S", 0.6685, 0.973, 0.1162], ["O", 0.4615, 0.8132, 0.3957], ["Zn", 0.0008, 0.4633, 0.4878], ["O", 0.4449, 0.9356, 0.7738], ["Sc", 0.793, 0.5129, 0.6067], ["O", 0.4173, 0.2353, 0.2505], ["Sc", 0.7954, 0.0174, 0.5635], ["O", 0.7308, 0.6534, 0.6459], ["O", 0.8156, 0.328, 0.7981], ["Zn", 0.2837, 0.2478, 0.2975], ["Sc", 0.1369, 0.3998, 0.293], ["Zn", 0.8643, 0.7409, 0.8289], ["Zn", 0.6664, 0.9368, 0.6879], ["O", 0.9776, 0.9364, 0.8257], ["O", 0.9534, 0.896, 0.3691], ["O", 0.4874, 0.1821, 0.5418], ["O", 0.5249, 0.5, 0.3915], ["O", 0.0894, 0.9977, 0.6421], ["O", 0.6682, 0.7305, 0.8158], ["O", 0.2831, 0.692, 0.643], ["Sc", 0.0948, 0.1873, 0.665], ["O", 0.2679, 0.3637, 0.6923], ["Sc", 0.1842, 0.8835, 0.6361], ["O", 0.1464, 0.8668, 0.5497], ["O", 0.5595, 0.4895, 0.7481], ["Sc", 0.6692, 0.2216, 0.5013], ["Zn", 0.3165, 0.9993, 0.7604], ["O", 0.718, 0.0199, 0.8025], ["O", 0.7492, 0.3037, 0.589], ["O", 0.7753, 0.0426, 0.305], ["O", 0.8609, 0.2955, 0.456], ["O", 0.3905, 0.966, 0.6151], ["Sc", 0.5112, 0.1934, 0.3875], ["O", 0.2995, 0.902, 0.2203], ["O", 0.3651, 0.7861, 0.5125], ["O", 0.8695, 0.8665, 0.2612], ["Sc", 0.3032, 0.3626, 0.408], ["Zn", 0.8824, 0.4674, 0.8688], ["O", 0.9411, 0.5679, 0.5395], ["Sc", 0.8985, 0.043, 0.7817], ["O", 0.1979, 0.2351, 0.587], ["Sc", 0.414, 0.3075, 0.7175], ["Zn", 0.714, 0.5985, 0.3579], ["Zn", 0.2959, 0.5097, 0.644], ["Zn", 0.1505, 0.1128, 0.8225], ["Sc", 0.448, 0.824, 0.591], ["O", 0.4275, 0.6016, 0.5828], ["O", 0.0522, 0.4693, 0.8669], ["Sc", 0.0735, 0.0242, 0.544], ["O", 0.958, 0.2208, 0.7234], ["O", 0.1816, 0.7351, 0.3281], ["O", 0.2031, 0.8785, 0.4367], ["O", 0.2507, 0.1167, 0.4944], ["O", 0.6312, 0.4955, 0.5533], ["O", 0.0637, 0.4179, 0.6262], ["Sc", 0.1456, 0.0304, 0.4123], ["Sc", 0.336, 0.9874, 0.506], ["Zn", 0.0772, 0.3051, 0.5587], ["O", 0.6557, 0.3583, 0.4414], ["Sc", 0.241, 0.7274, 0.4052], ["O", 0.5145, 0.0678, 0.4466], ["O", 0.1612, 0.016, 0.3077], ["Zn", 0.929, 0.1651, 0.4382], ["Zn", 0.7988, 0.2264, 0.2902], ["O", 0.0607, 0.2213, 0.8204], ["O", 0.7436, 0.9916, 0.4276], ["O", 0.4818, 0.7532, 0.2824], ["Sc", 0.9776, 0.0533, 0.3141], ["O", 0.0188, 0.7234, 0.2381], ["Sc", 0.9626, 0.536, 0.2632], ["O", 0.7924, 0.3491, 0.2346], ["Sc", 0.111, 0.5944, 0.5887], ["Sc", 0.3928, 0.297, 0.5562], ["Zn", 0.3428, 0.0417, 0.2772], ["O", 0.0824, 0.1879, 0.3906], ["O", 0.1121, 0.5512, 0.7436], ["O", 0.0102, 0.6806, 0.6353], ["Zn", 0.6834, 0.8383, 0.28], ["Zn", 0.5572, 0.8993, 0.4708], ["O", 0.8245, 0.9102, 0.7131], ["Sc", 0.6424, 0.1357, 0.7667], ["Sc", 0.3699, 0.5912, 0.4991], ["O", 0.8576, 0.5723, 0.3299], ["Sc", 0.6122, 0.002, 0.3627], ["O", 0.1641, 0.4939, 0.5262], ["O", 0.155, 0.5497, 0.2418], ["O", 0.8511, 0.6631, 0.7514], ["O", 0.9887, 0.9175, 0.4712], ["O", 0.2928, 0.5531, 0.4183], ["O", 0.8548, 0.8671, 0.5662], ["Sc", 0.7146, 0.4444, 0.7698], ["O", 0.4588, 0.2746, 0.6398], ["O", 0.0335, 0.5969, 0.4294], ["O", 0.5465, 0.2446, 0.7563], ["O", 0.3887, 0.4127, 0.4884], ["O", 0.0956, 0.216, 0.2665], ["O", 0.8207, 0.441, 0.6882], ["Sc", 0.6722, 0.6881, 0.7253], ["O", 0.6362, 0.8589, 0.6128], ["Sc", 0.5518, 0.1661, 0.6217], ["O", 0.6781, 0.7547, 0.3548], ["Sc", 0.3122, 0.7267, 0.7319], ["Sc", 0.0029, 0.7363, 0.481], ["O", 0.7736, 0.5431, 0.8498], ["O", 0.5139, 0.8465, 0.892], ["O", 0.3423, 0.6482, 0.8086], ["Sc", 0.9966, 0.6333, 0.7154], ["O", 0.6016, 0.713, 0.4891], ["O", 0.6656, 0.1145, 0.6838], ["O", 0.3351, 0.206, 0.381], ["Sc", 0.6433, 0.6872, 0.5758], ["Sc", 0.0232, 0.367, 0.7878], ["O", 0.5215, 0.7571, 0.7221], ["O", 0.9135, 0.1406, 0.622], ["O", 0.7018, 0.2326, 0.3568], ["O", 0.2602, 0.1333, 0.7596], ["O", 0.1909, 0.8277, 0.7182], ["Sc", 0.5441, 0.8316, 0.8152], ["Sc", 0.7978, 0.8364, 0.4299], ["O", 0.628, 0.0295, 0.5375], ["Sc", 0.869, 0.2846, 0.6607], ["Sc", 0.4643, 0.6435, 0.3583], ["Sc", 0.8499, 0.4223, 0.3897], ["O", 0.4596, 0.0294, 0.3315], ["Sc", 0.3, 0.7446, 0.2629], ["Sc", 0.0278, 0.8037, 0.3106], ["O", 0.9694, 0.3957, 0.3265], ["O", 0.8056, 0.6536, 0.4423], ["O", 0.3178, 0.4397, 0.3251], ["Sc", 0.6121, 0.5099, 0.4687], ["O", 0.971, 0.1371, 0.5145], ["Zn", 0.8908, 0.8535, 0.6469], ["H", 0.7754, 0.3168, 0.1966], ["H", 0.889, 0.858, 0.2228], ["H", 0.1987, 0.859, 0.2118], ["H", 0.5171, 0.2987, 0.2512], ["H", 0.4298, 0.773, 0.9086], ["H", 0.6151, 0.6393, 0.8333], ["H", 0.1374, 0.5582, 0.8719], ["H", 0.346, 0.5637, 0.8014]]}, "structure_after_r2scan": {"lattice_angstrom": [[10.97, 0.0, 0.0], [-5.485, 9.5, 0.0], [0.0, 0.0, 24.129]], "sites_fractional": [["W", 0.1357, 0.5551, 0.049], ["S", 0.803, 0.2229, 0.9833], ["S", 0.8024, 0.2216, 0.113], ["W", 0.3034, 0.8905, 0.0487], ["S", 0.9685, 0.5559, 0.984], ["S", 0.9691, 0.556, 0.1139], ["W", 0.1362, 0.0567, 0.0484], ["S", 0.8029, 0.7238, 0.9838], ["S", 0.8034, 0.7228, 0.1144], ["W", 0.3027, 0.3897, 0.0488], ["S", 0.969, 0.056, 0.9835], ["S", 0.971, 0.0573, 0.1141], ["W", 0.4705, 0.7234, 0.0489], ["S", 0.1366, 0.3896, 0.9835], ["S", 0.1362, 0.3892, 0.1142], ["W", 0.4694, 0.223, 0.0488], ["S", 0.1361, 0.8895, 0.9834], ["S", 0.136, 0.8903, 0.1131], ["W", 0.6365, 0.5567, 0.0489], ["S", 0.303, 0.2234, 0.9834], ["S", 0.3024, 0.2226, 0.1138], ["W", 0.8036, 0.89, 0.0495], ["S", 0.47, 0.5568, 0.9837], ["S", 0.4696, 0.5563, 0.114], ["W", 0.6356, 0.0555, 0.0482], ["S", 0.3022, 0.7217, 0.9845], ["S", 0.3031, 0.7232, 0.1138], ["W", 0.802, 0.3893, 0.0487], ["S", 0.4697, 0.0572, 0.9835], ["S", 0.4704, 0.0569, 0.1136], ["W", 0.9692, 0.7231, 0.0488], ["S", 0.6358, 0.3899, 0.9836], ["S", 0.6356, 0.3894, 0.1139], ["W", 0.9705, 0.2232, 0.0486], ["S", 0.6383, 0.8893, 0.9842], ["S", 0.6363, 0.8901, 0.1143], ["O", 0.4728, 0.8331, 0.3966], ["Zn", 0.0099, 0.486, 0.4881], ["O", 0.454, 0.9601, 0.7733], ["Sc", 0.8014, 0.535, 0.6081], ["O", 0.4251, 0.2527, 0.2503], ["Sc", 0.8027, 0.0376, 0.5646], ["O", 0.7372, 0.6748, 0.6482], ["O", 0.8289, 0.355, 0.7984], ["Zn", 0.2919, 0.2629, 0.2991], ["Sc", 0.1455, 0.4153, 0.2931], ["Zn", 0.8714, 0.7647, 0.8304], ["Zn", 0.6736, 0.9591, 0.6898], ["O", 0.9851, 0.9601, 0.8278], ["O", 0.9663, 0.914, 0.37], ["O", 0.4985, 0.2069, 0.5421], ["O", 0.5348, 0.5205, 0.3925], ["O", 0.0963, 0.0188, 0.6423], ["O", 0.6714, 0.7532, 0.8202], ["O", 0.2912, 0.7175, 0.6435], ["Sc", 0.1028, 0.2077, 0.6661], ["O", 0.2747, 0.3865, 0.6938], ["Sc", 0.1913, 0.904, 0.6364], ["O", 0.1531, 0.8856, 0.5503], ["O", 0.5687, 0.5136, 0.7508], ["Sc", 0.6785, 0.2427, 0.5016], ["Zn", 0.3271, 0.0253, 0.7604], ["O", 0.7247, 0.042, 0.8045], ["O", 0.7584, 0.3258, 0.5904], ["O", 0.7844, 0.0576, 0.3048], ["O", 0.8711, 0.3167, 0.4564], ["O", 0.3971, 0.9886, 0.6129], ["Sc", 0.5208, 0.2121, 0.3878], ["O", 0.3091, 0.917, 0.2191], ["O", 0.3715, 0.8062, 0.5129], ["O", 0.8758, 0.8771, 0.2619], ["Sc", 0.3113, 0.3817, 0.409], ["Zn", 0.9103, 0.5057, 0.8658], ["O", 0.9492, 0.5894, 0.5399], ["Sc", 0.9053, 0.0656, 0.7832], ["O", 0.2057, 0.2587, 0.5884], ["Sc", 0.4232, 0.3334, 0.7187], ["Zn", 0.7261, 0.6202, 0.359], ["Zn", 0.2992, 0.5299, 0.6442], ["Zn", 0.1582, 0.1344, 0.8217], ["Sc", 0.4577, 0.847, 0.591], ["O", 0.4346, 0.6235, 0.5837], ["O", 0.0768, 0.5026, 0.8645], ["Sc", 0.0807, 0.0446, 0.5449], ["O", 0.9648, 0.2409, 0.7246], ["O", 0.1937, 0.7534, 0.3281], ["O", 0.2125, 0.8994, 0.4378], ["O", 0.2593, 0.1378, 0.4966], ["O", 0.64, 0.518, 0.5545], ["O", 0.0721, 0.4418, 0.6274], ["Sc", 0.1551, 0.0501, 0.4136], ["Sc", 0.3459, 0.0088, 0.5079], ["Zn", 0.0826, 0.3259, 0.5598], ["O", 0.6656, 0.378, 0.4414], ["Sc", 0.2529, 0.75, 0.4059], ["O", 0.5233, 0.0882, 0.4479], ["O", 0.1705, 0.0318, 0.3067], ["Zn", 0.9391, 0.186, 0.4391], ["Zn", 0.8087, 0.2413, 0.2904], ["O", 0.0703, 0.2441, 0.8216], ["O", 0.7537, 0.0135, 0.4278], ["O", 0.4888, 0.7677, 0.2827], ["Sc", 0.9859, 0.0659, 0.3131], ["O", 0.0272, 0.739, 0.2379], ["Sc", 0.9691, 0.5499, 0.261], ["O", 0.8049, 0.3596, 0.2321], ["Sc", 0.1201, 0.6179, 0.5885], ["Sc", 0.4002, 0.3188, 0.557], ["Zn", 0.3528, 0.0581, 0.2764], ["O", 0.0922, 0.2067, 0.3912], ["O", 0.1223, 0.5742, 0.7431], ["O", 0.0173, 0.701, 0.636], ["Zn", 0.6909, 0.8528, 0.2797], ["Zn", 0.5668, 0.9189, 0.4713], ["O", 0.8327, 0.9329, 0.7151], ["Sc", 0.6516, 0.1598, 0.7681], ["Sc", 0.3782, 0.612, 0.4997], ["O", 0.8678, 0.5907, 0.3297], ["Sc", 0.6224, 0.0204, 0.3624], ["O", 0.1722, 0.5146, 0.5268], ["O", 0.1615, 0.5638, 0.2414], ["O", 0.8584, 0.6864, 0.7531], ["O", 0.9971, 0.9385, 0.4721], ["O", 0.3024, 0.5735, 0.4188], ["O", 0.8624, 0.8876, 0.5676], ["Sc", 0.7238, 0.4677, 0.7716], ["O", 0.4676, 0.2975, 0.641], ["O", 0.0437, 0.6183, 0.4291], ["O", 0.5542, 0.2677, 0.7585], ["O", 0.3989, 0.4344, 0.489], ["O", 0.1051, 0.2313, 0.2672], ["O", 0.828, 0.4638, 0.6898], ["Sc", 0.6799, 0.712, 0.7278], ["O", 0.6445, 0.8804, 0.6149], ["Sc", 0.5598, 0.1881, 0.6222], ["O", 0.6888, 0.7761, 0.3557], ["Sc", 0.3214, 0.7512, 0.7323], ["Sc", 0.0123, 0.7575, 0.4813], ["O", 0.7886, 0.5686, 0.8522], ["O", 0.4953, 0.9001, 0.8908], ["O", 0.3459, 0.6765, 0.8128], ["Sc", 0.0049, 0.6561, 0.7164], ["O", 0.6102, 0.7365, 0.4906], ["O", 0.6732, 0.1375, 0.6849], ["O", 0.3443, 0.2248, 0.3817], ["Sc", 0.6511, 0.7081, 0.5772], ["Sc", 0.0352, 0.3898, 0.7873], ["O", 0.5289, 0.7811, 0.7256], ["O", 0.9225, 0.1633, 0.6228], ["O", 0.7115, 0.2496, 0.357], ["O", 0.2655, 0.1553, 0.7581], ["O", 0.1995, 0.8509, 0.719], ["Sc", 0.548, 0.8578, 0.8192], ["Sc", 0.8073, 0.8579, 0.4301], ["O", 0.6343, 0.0492, 0.539], ["Sc", 0.8768, 0.3073, 0.6617], ["Sc", 0.4736, 0.6615, 0.3591], ["Sc", 0.8605, 0.4406, 0.3891], ["O", 0.4667, 0.0466, 0.3326], ["Sc", 0.308, 0.7588, 0.2618], ["Sc", 0.0391, 0.8182, 0.3117], ["O", 0.9774, 0.4128, 0.3258], ["O", 0.8141, 0.6748, 0.4425], ["O", 0.3261, 0.4571, 0.3265], ["Sc", 0.6217, 0.5288, 0.4693], ["O", 0.9786, 0.1572, 0.5156], ["Zn", 0.8973, 0.8747, 0.6484], ["H", 0.7766, 0.3201, 0.1956], ["H", 0.8992, 0.8573, 0.2257], ["H", 0.2078, 0.8748, 0.2114], ["H", 0.5248, 0.3174, 0.2521], ["H", 0.3951, 0.8485, 0.8968], ["H", 0.6173, 0.659, 0.8353], ["H", 0.1673, 0.5885, 0.8606], ["H", 0.3516, 0.5923, 0.8074]]}, "definitions": "The barrier for holes is the channel's valence edge less the insulator's, and that for electrons is the insulator's conduction edge less the channel's. By our own rule, the glass's valence edge passes over one filled level for every 20 anions, which in oxides usually puts it 0.2 to 0.7 eV under the highest, and with nitrogen can put it further. Its conduction edge passes over up to as many empty levels that are spread over fewer than ten atoms.", "run_times": ["r²SCAN and HSE06 on the channel in our DFT code, 2 runs (3 to 12 atoms): 22 to 28 s each on 16 vCPUs (AMD EPYC, Intel Xeon).", "melt, quench and vibrations of the glass with PET-MAD, 6 runs (115 atoms): 2,001 to 2,467 s each on 4 vCPUs (AMD EPYC).", "r²SCAN relaxation of the glass in our DFT code, 6 runs (115 atoms): 135 to 514 s each on 16 vCPUs (AMD EPYC, Intel Xeon).", "levels of the glass in our DFT code, once with HSE06 and twice with dielectric-dependent PBE0, 6 runs (115 atoms): 299 to 653 s each on 16 vCPUs (AMD EPYC, Intel Xeon).", "melt and quench of the film with PET-MAD, 16 runs (139 atoms): 829 to 2,137 s each on 4 vCPUs (AMD EPYC, Intel Xeon).", "relaxation of the sheet on the film with PET-MAD and D3, 16 runs (175 atoms): 298 to 746 s each on 4 vCPUs (AMD EPYC, Intel Xeon).", "r²SCAN+rVV10 relaxation of the stack in our DFT code, 16 runs (175 atoms): 51 to 235 s each on 16 vCPUs (AMD EPYC, Intel Xeon)."]}